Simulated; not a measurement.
{"formula": "Nb4Cr2Ga3C3", "space_group": "C2/c", "property": "magnetic ground state among collinear orders", "method": {"name": "r²SCAN", "program": "dft", "known_error": "On metals of V to Ni other than oxides and halides in our tests, it told rightly whether a magnet has a net moment or is an antiferromagnet in 82 of 96, made strong magnets' net moments 14% too large on average, and gave moments to 13 of 22 that have no magnetic order. Its competing phases and elements may have used any of our builds. Put on one zero, their energies agreed within 0.13 meV per atom in nine of ten, but about one magnetic run in fifty ended in another state."}, "notes": ["The moments are spins alone, and a site's is that within a sphere whose radius is about 0.4 of its atom's shortest bond.", "A label such as Nb1 counts that element's sites, in the structure's order.", "r²SCAN puts the magnetic metals Cr, Fe and Co too low in energy beside many of their compounds, so one that has been made can seem unstable, most of all where that element is among its competing phases.", "Plain r²SCAN's moments in the antiferromagnetic metals that we tested were about right where the measured ones are large, but 1 to 2 μB too high where those are about 2 μB or less. Plain r²SCAN also gives moments, small or large, to many metals that have no magnetic order."], "caution": "Some of these results are doubtful; see the notes after them.", "structure": {"cell": {"a": 9.329, "b": 5.385, "c": 13.333, "beta": 103.53}, "sites": [["Nb", "8f", 0.1134, 0.0855, 0.0916], ["Nb", "8f", 0.2206, 0.083, 0.4085], ["Cr", "8f", 0.0546, 0.4172, 0.916], ["Ga", "4e", 0, 0.882, 0.25], ["Ga", "8f", 0.1486, 0.4348, 0.2504], ["C", "4c", 0.25, 0.25, 0], ["C", "8f", 0.0819, 0.2539, 0.5001]], "relaxed_in": "r²SCAN", "starting_structure": "a calculated one from the Open Quantum Materials Database"}, "values": {"magnetic_order": "antiferromagnetic", "kind_of_order_is_decided_in_this_method": true, "net_moment_μB_per_formula_unit": 0.0, "site_moments_μB": {"Nb1": [0.04, -0.04], "Nb2": [0.04, -0.04], "Cr": [1.95, -1.95], "Ga1": [0.07, -0.07], "Ga2": [0.06, -0.06]}, "list_of_orders": [{"order": "spins opposed in all of the Cr–Cr pairs at 2.88 Å, none of the bridged Cr–Cr pairs at 4.27 Å and none of the other Cr–Cr pairs at 4.28 Å", "energy_meV_per_magnetic_atom": -2.9}, {"order": "parallel spins", "energy_meV_per_magnetic_atom": 0}, {"order": "the ground state's order (spins opposed in all of the Cr–Cr pairs at 2.88 Å, all of the bridged Cr–Cr pairs at 4.27 Å and none of the other Cr–Cr pairs at 4.28 Å)", "energy_meV_per_magnetic_atom": 3.5}]}, "ground_state": {"method": "r²SCAN", "program": "dft", "energy_above_hull_meV_per_atom": 65}, "notes_on_the_results": {"notes": ["By their coarse meshes of k-points, the list's energies can be several meV off.", "Spins are opposed in all of the Cr–Cr pairs at 2.81 Å. The spins form (001) layers 2.2 to 4.3 Å apart, two up and two down.", "This is the lowest state found from 13 collinear starts. The list's distances and energies, per Cr, are from rougher runs with fewer k-points, on the structure relaxed from parallel spins. With the two compared states relaxed and with the full k-points, this state lies 16.0 meV per Cr below parallel spins. The order that is lowest in the list has no final run to set against this one, so the pattern of the opposed spins is in doubt. The list leaves out further states, from +4.9 up.", "This order ends lower than in the list, after a relaxation that strains the crystal by up to 1.5% and shifts atoms by up to 0.04 Å."]}}